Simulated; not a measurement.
{"material": "amorphous SiO₂/largely crystalline HfO₂ with an oxide layer of 75% Zr and 25% Dy", "family": "dipole layers between amorphous silica and largely crystalline hafnia", "design": {"dopant": "Dy", "codopant": "Zr", "share": 75}, "added_cations_1e14_per_cm2": {"Dy": 1.81, "Zr": 5.44}, "method": "Learned potentials made this structure. NEP89 quenched the two films, and PET-MAD relaxed them, and then, with every mass set to 25 u, melted the middle of the stack at 5000 K, held it at 3200 K for 4.5 ps, cooled it to 1400 K in 9 ps and then to 100 K, and relaxed it. r²SCAN in our DFT code at 500 eV (PAW, Γ point, dipole correction) then relaxed it for up to 12 steps, towards 0.12 eV/Å. Atoms tagged 0 stayed where the potentials put them, and those tagged 2 moved as one body. The undoped stacks' and crystalline oxides' values were calculated beforehand in our DFT code, with the same PAW files. A threshold shift is the vacuum step of a blank, which is the same stack with a layer of HfO₂, less this stack's. The learned potential is poor for open 4f shells, so it melted Y in place of Dy, and only the DFT relaxation tells the two apart. There Dy is trivalent, with its 4f electrons held in the core, so their levels are left out of the gap.", "check_against_measurements": "This method missed its check: for six elements, differences between mean shifts were 0.32 V off, where 0.25 was allowed and predicting no change gives 0.44. That supports a large change's direction, and not its size. The other quantities are unchecked. Measured with Dy alone, in other stacks: about −0.25 V from a 1 nm cap, of which an unknown share reached the interface (Van Elshocht et al., Journal of Vacuum Science and Technology B 27, 209, 2009). No measured shift was compared for Zr.", "limits": "There is no silicon channel, gate metal or fixed charge, and the layer was put at the interface by hand. The potentials have no explicit long-range electrostatics. PET-MAD's energies favour large dipoles more than r²SCAN's do, so it probably exaggerates differences between layers. The slab's free faces can set its gap. The melt's height is fixed by an assumed volume for each oxide, which the added thickness mostly repeats.", "note": "This is one small glass. Its step scatters from glass to glass by 0.6 to 1.2 V, depending on the layer, so only the mean of many is a prediction. A state's shares are as our DFT code divides it among the atoms, and another division would give other shares.", "caution": "Some of these results are doubtful; see the notes after them.", "zero_of_the_shifts": "The blank only adds HfO₂ to HfO₂, which should shift nothing, yet its vacuum step lies 0.26 ± 0.05 V from that of the stack with no layer, for an unknown cause. So the zero of these shifts is unsure by about that much, and those from the blank were mostly more negative than the measured ones. This layer's mean shift is negative from the blank and positive from the stack with no layer, so the calculation doesn't show which way it moves a threshold.", "threshold_shift_of_all_cells_V": {"mean": -0.199, "standard_error": 0.063, "cells": 128, "mean_from_the_stack_with_no_layer": 0.065}, "r2SCAN": {"vacuum_step_hafnia_less_silica_eV": -0.534, "slab_gap_eV": 4.157, "highest_filled_state_shares": {"Si": 0.0, "O": 0.94, "Hf": 0.05, "Zr": 0.01, "Dy": 0.0}, "lowest_empty_state_shares": {"Si": 0.0, "O": 0.41, "Hf": 0.5, "Zr": 0.06, "Dy": 0.01}, "threshold_shift_V": -1.488, "largest_force_left_eV_per_angstrom": 0.098, "dopants": {"Dy": {"effective_coordination_number": 4.25, "oxygen_bond_angstrom": 2.194, "share_of_its_oxygens_on_Si": 0.44, "share_of_its_oxygens_on_Hf": 0.56}, "Zr": {"effective_coordination_number": 4.99, "oxygen_bond_angstrom": 2.051, "share_of_its_oxygens_on_Si": 0.28, "share_of_its_oxygens_on_Hf": 0.76}}, "Si_O_Si_bridges": 41, "oxygens_on_one_Si": 15, "O_O_bonds": 0}, "structure_from_the_learned_potentials": {"cell_angstrom": [10.5, 10.5, 29.0], "elements": "Si O Si O Si O Si Si O O O Si O Si O O O Si O O O O Si O Si O O O O Si O O O O O O Si Si Si Si Si O O O O O Si O O O O O O O O O Si O O O Si Si O O O Si O Si O O Si Si O O Hf Hf O O Hf O Hf O O O O Hf Hf O Hf O Hf O O Hf O O O O O Hf O Hf O O O O Hf O O O O Hf O O Hf O O Hf Hf O O Hf O Hf Hf O Hf O O O Hf O O O Hf O O O O O O Hf Hf O Zr O O Dy O O O O O Zr Zr O O Zr O O Dy O O O Zr Zr O", "tags": "01010000111111011111110110011001001011101000011110000010000101001101001012122112212112211222111221112121111122121111221112221212122122122212122211111111111111111111111", "positions_angstrom": [[3.743, 9.258, 7.215], [2.155, 0.74, 12.511], [0.996, 9.025, 6.373], [4.493, 4.3, 10.338], [5.669, 6.847, 7.381], [3.729, 0.395, 7.428], [1.188, 6.043, 6.054], [9.689, 3.949, 5.822], [7.076, 6.583, 13.156], [10.257, 3.124, 18.223], [9.913, 4.43, 14.759], [9.574, 1.562, 9.659], [1.09, 7.372, 10.126], [1.084, 5.926, 10.963], [6.398, 7.084, 8.806], [8.152, 7.198, 15.438], [4.266, 1.677, 10.964], [6.832, 6.486, 11.577], [0.446, 4.857, 9.893], [8.652, 0.401, 10.329], [4.551, 4.666, 12.946], [0.464, 1.461, 10.5], [3.985, 4.706, 6.175], [8.897, 3.699, 12.411], [1.014, 0.278, 11.46], [5.349, 4.508, 5.249], [6.988, 3.467, 7.083], [8.894, 3.03, 9.899], [2.632, 0.396, 15.607], [10.188, 5.199, 8.488], [9.614, 4.097, 7.45], [7.794, 7.561, 10.827], [8.946, 6.193, 8.772], [3.477, 3.138, 6.414], [0.142, 5.753, 12.299], [4.702, 2.614, 8.495], [4.193, 5.342, 11.532], [7.189, 7.755, 14.283], [5.029, 2.797, 10.12], [4.295, 1.884, 7.111], [7.944, 3.612, 11.086], [2.595, 9.152, 6.065], [4.532, 5.652, 7.425], [8.241, 4.316, 5.117], [0.747, 9.041, 7.984], [2.641, 5.791, 11.388], [10.232, 4.359, 13.144], [8.129, 8.977, 8.669], [0.857, 7.343, 17.418], [8.18, 1.117, 6.079], [0.695, 7.567, 5.706], [9.844, 1.242, 8.088], [0.072, 10.287, 5.885], [0.232, 5.026, 5.236], [1.893, 9.777, 10.425], [2.716, 5.594, 5.65], [6.854, 4.629, 5.931], [5.634, 1.477, 6.298], [7.288, 1.22, 8.489], [6.536, 2.708, 10.988], [9.772, 1.103, 6.437], [7.445, 10.324, 9.399], [5.046, 8.304, 6.878], [3.22, 8.6, 8.608], [7.328, 5.09, 10.918], [7.931, 7.437, 9.208], [6.85, 6.189, 6.441], [1.676, 8.612, 9.26], [0.929, 5.877, 7.665], [10.278, 2.436, 5.638], [10.442, 7.949, 18.797], [7.044, 1.832, 6.993], [3.336, 5.687, 15.53], [2.974, 3.06, 21.87], [4.437, 9.773, 15.158], [1.725, 6.552, 23.457], [5.829, 4.807, 23.881], [5.956, 5.633, 15.899], [1.561, 10.107, 19.896], [0.579, 4.803, 23.883], [1.726, 3.054, 23.457], [4.868, 9.18, 17.159], [8.224, 3.054, 21.871], [7.854, 1.207, 13.311], [4.314, 4.795, 20.213], [9.637, 8.302, 22.353], [6.976, 3.055, 23.457], [8.401, 1.531, 16.464], [0.983, 3.27, 19.86], [0.581, 8.303, 23.877], [4.388, 8.306, 22.352], [5.503, 10.056, 22.067], [1.651, 5.131, 19.226], [3.16, 1.893, 16.99], [8.188, 4.054, 17.061], [0.581, 1.305, 23.88], [8.223, 6.558, 21.87], [7.434, 5.402, 19.295], [10.386, 10.03, 12.305], [6.545, 2.179, 16.72], [3.022, 4.808, 23.829], [4.719, 7.144, 16.563], [0.251, 6.551, 22.067], [3.038, 8.322, 15.659], [4.048, 8.401, 20.128], [1.365, 7.971, 19.824], [4.997, 9.904, 19.055], [6.694, 9.146, 19.619], [0.254, 3.055, 22.066], [2.972, 10.054, 21.869], [4.54, 1.189, 20.257], [9.638, 4.803, 22.354], [0.572, 1.294, 20.242], [4.606, 3.446, 17.111], [1.85, 2.005, 14.073], [7.84, 9.087, 13.71], [8.273, 1.308, 23.828], [1.724, 10.053, 23.454], [4.729, 2.985, 19.346], [4.806, 10.373, 13.215], [3.507, 6.462, 17.944], [9.638, 1.305, 22.353], [5.83, 1.305, 23.882], [6.974, 6.556, 23.456], [8.378, 3.75, 19.138], [3.023, 8.305, 23.827], [7.634, 7.414, 19.749], [3.022, 1.307, 23.822], [2.712, 2.711, 18.803], [8.27, 4.806, 23.825], [4.388, 4.806, 22.354], [9.84, 4.484, 20.317], [8.273, 8.305, 23.829], [8.222, 10.056, 21.871], [9.839, 2.88, 16.151], [5.502, 3.055, 22.068], [2.973, 6.555, 21.87], [5.831, 8.308, 23.88], [6.332, 7.161, 17.918], [0.249, 10.054, 22.067], [6.714, 2.653, 18.877], [4.39, 1.305, 22.351], [6.976, 10.055, 23.458], [5.502, 6.557, 22.066], [7.676, 6.071, 16.954], [9.044, 7.169, 18.211], [2.597, 0.016, 18.269], [4.218, 10.124, 11.134], [0.19, 9.555, 18.372], [5.651, 8.106, 14.815], [10.458, 1.564, 14.675], [1.535, 3.031, 16.207], [5.884, 0.695, 15.409], [4.662, 4.361, 14.919], [2.963, 6.544, 19.818], [5.201, 6.642, 11.344], [4.984, 1.167, 17.787], [9.326, 10.37, 13.936], [6.381, 3.113, 14.87], [3.708, 2.527, 14.715], [1.811, 5.374, 16.995], [9.47, 8.195, 20.232], [1.09, 3.464, 13.01], [6.054, 9.983, 10.098], [1.428, 9.228, 16.564], [6.049, 1.576, 13.537], [0.013, 9.44, 15.313]]}, "structure_after_r2SCAN": {"cell_angstrom": [10.5, 10.5, 29.0], "elements": "Si O Si O Si O Si Si O O O Si O Si O O O Si O O O O Si O Si O O O O Si O O O O O O Si Si Si Si Si O O O O O Si O O O O O O O O O Si O O O Si Si O O O Si O Si O O Si Si O O Hf Hf O O Hf O Hf O O O O Hf Hf O Hf O Hf O O Hf O O O O O Hf O Hf O O O O Hf O O O O Hf O O Hf O O Hf Hf O O Hf O Hf Hf O Hf O O O Hf O O O Hf O O O O O O Hf Hf O Zr O O Dy O O O O O Zr Zr O O Zr O O Dy O O O Zr Zr O", "tags": "01010000111111011111110110011001001011101000011110000010000101001101001012122112212112211222111221112121111122121111221112221212122122122212122211111111111111111111111", "positions_angstrom": [[3.743, 9.258, 7.215], [2.158, 0.728, 12.329], [0.996, 9.025, 6.373], [4.498, 4.35, 10.178], [5.669, 6.847, 7.381], [3.729, 0.395, 7.428], [1.188, 6.043, 6.054], [9.689, 3.949, 5.822], [7.147, 6.482, 13.052], [10.089, 2.799, 17.93], [10.031, 4.522, 14.702], [9.534, 1.538, 9.65], [1.089, 7.343, 10.073], [1.102, 5.924, 10.931], [6.398, 7.084, 8.806], [8.048, 7.198, 15.342], [4.391, 1.738, 11.041], [6.857, 6.477, 11.49], [0.448, 4.84, 9.883], [8.624, 0.348, 10.285], [4.583, 4.508, 12.735], [0.434, 1.443, 10.458], [3.985, 4.706, 6.175], [8.917, 3.782, 12.386], [0.939, 0.229, 11.401], [5.349, 4.508, 5.249], [6.988, 3.467, 7.083], [8.896, 3.014, 9.888], [2.534, 0.298, 15.294], [10.188, 5.199, 8.488], [9.614, 4.097, 7.45], [7.801, 7.599, 10.781], [8.946, 6.193, 8.772], [3.477, 3.138, 6.414], [0.151, 5.852, 12.259], [4.702, 2.614, 8.495], [4.212, 5.338, 11.42], [7.137, 7.706, 14.129], [5.069, 2.852, 10.099], [4.295, 1.884, 7.111], [7.975, 3.651, 11.063], [2.595, 9.152, 6.065], [4.532, 5.652, 7.425], [8.241, 4.316, 5.117], [0.747, 9.041, 7.984], [2.662, 5.798, 11.321], [10.274, 4.44, 13.069], [8.129, 8.968, 8.58], [0.647, 7.288, 16.998], [8.18, 1.117, 6.079], [0.695, 7.567, 5.706], [9.844, 1.242, 8.088], [0.072, 10.287, 5.885], [0.232, 5.026, 5.236], [1.825, 9.753, 10.356], [2.716, 5.594, 5.65], [6.854, 4.629, 5.931], [5.634, 1.477, 6.298], [7.288, 1.22, 8.489], [6.553, 2.782, 10.947], [9.772, 1.103, 6.437], [7.426, 10.29, 9.338], [5.046, 8.304, 6.878], [3.22, 8.6, 8.608], [7.378, 5.116, 10.785], [7.939, 7.448, 9.173], [6.85, 6.189, 6.441], [1.663, 8.581, 9.233], [0.929, 5.877, 7.665], [10.278, 2.436, 5.638], [10.251, 7.83, 18.418], [7.044, 1.832, 6.993], [3.239, 5.551, 15.176], [2.782, 2.922, 21.452], [4.335, 9.673, 14.826], [1.533, 6.414, 23.039], [5.636, 4.669, 23.463], [5.88, 5.544, 15.549], [1.435, 9.923, 19.56], [0.387, 4.665, 23.465], [1.534, 2.916, 23.039], [4.776, 9.034, 16.822], [8.031, 2.916, 21.453], [7.711, 1.165, 12.921], [4.127, 4.672, 19.802], [9.445, 8.164, 21.935], [6.784, 2.917, 23.039], [8.334, 1.303, 15.926], [0.891, 3.107, 19.482], [0.389, 8.165, 23.459], [4.196, 8.168, 21.934], [5.311, 9.918, 21.649], [1.477, 4.946, 18.669], [3.088, 1.766, 16.679], [8.066, 3.813, 16.732], [0.389, 1.167, 23.462], [8.03, 6.42, 21.452], [7.287, 5.174, 18.929], [10.319, 10.005, 12.246], [6.486, 1.973, 16.357], [2.83, 4.67, 23.411], [4.598, 7.037, 16.227], [0.059, 6.413, 21.649], [2.932, 8.221, 15.299], [3.814, 8.272, 19.729], [1.151, 7.771, 19.445], [4.835, 9.754, 18.706], [6.509, 8.952, 19.269], [0.061, 2.917, 21.649], [2.78, 9.916, 21.451], [4.393, 1.045, 19.864], [9.446, 4.665, 21.936], [0.526, 1.141, 19.892], [4.603, 3.33, 16.834], [1.778, 2.003, 13.848], [7.752, 9.041, 13.531], [8.081, 1.17, 23.41], [1.532, 9.915, 23.036], [4.652, 2.859, 18.985], [4.743, 10.225, 12.896], [3.232, 6.488, 17.514], [9.446, 1.167, 21.935], [5.638, 1.167, 23.464], [6.782, 6.418, 23.038], [8.253, 3.527, 18.836], [2.831, 8.167, 23.409], [7.45, 7.231, 19.404], [2.83, 1.169, 23.404], [2.639, 2.565, 18.472], [8.078, 4.668, 23.407], [4.196, 4.668, 21.936], [9.737, 4.349, 19.91], [8.081, 8.167, 23.411], [8.03, 9.918, 21.454], [9.749, 2.746, 15.887], [5.31, 2.917, 21.65], [2.781, 6.417, 21.452], [5.639, 8.17, 23.462], [6.163, 6.943, 17.632], [0.057, 9.916, 21.649], [6.631, 2.389, 18.547], [4.198, 1.167, 21.933], [6.784, 9.917, 23.04], [5.31, 6.419, 21.648], [7.534, 5.86, 16.676], [8.911, 6.929, 17.903], [2.478, -0.161, 17.921], [4.111, 10.152, 10.903], [0.038, 9.445, 18.051], [5.553, 8.002, 14.521], [10.354, 1.633, 14.276], [1.429, 2.888, 15.924], [5.79, 0.573, 15.039], [4.611, 4.222, 14.711], [2.744, 6.356, 19.381], [5.224, 6.628, 11.285], [4.866, 1.005, 17.404], [9.139, 10.419, 13.831], [6.316, 2.978, 14.567], [3.643, 2.408, 14.512], [1.548, 5.362, 16.459], [9.253, 8.106, 19.837], [1.127, 3.562, 12.841], [5.991, 9.954, 9.928], [1.352, 9.161, 16.274], [5.909, 1.529, 13.142], [-0.102, 9.508, 15.113]]}, "notes_on_the_results": {"known_limit": "Where our DFT code holds a lanthanide's 4f shell in the core, it uses pslibrary's PAW files with an added f projector. That projector was set by agreement with VASP, so a repeat in VASP isn't wholly independent. "}, "run_times": ["melt and quench of 2 cells with the learned potential PET-MAD, 64 runs (167 atoms): 2,020 to 5,222 s each on 4 vCPUs (AMD EPYC, Intel Xeon).", "r²SCAN relaxation in our DFT code, 128 runs (167 atoms): 122 to 805 s each on 16 vCPUs (AMD EPYC, Intel Xeon).", "HSE06 single point in our DFT code, 4 runs (167 atoms): 458 to 646 s each on 16 vCPUs (AMD EPYC)."]}